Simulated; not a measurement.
{"formula": "Cs2NbNiS4", "space_group": "Fddd", "property": "magnetic ground state among collinear orders", "method": {"name": "r²SCAN+rVV10", "program": "dft", "known_error": "On insulators without a U in our tests, it told rightly whether a magnet has a net moment or is an antiferromagnet in 124 of 135, missed measured ordered moments by 0.4 μB on average, and gave an order to 9 of 22 that really have none. Its competing phases and elements may have used any of our builds. Put on one zero, their energies agreed within 0.13 meV per atom in nine of ten, but about one magnetic run in fifty ended in another state."}, "notes": ["The moments are spins alone, and a site's is that within a sphere whose radius is about 0.4 of its atom's shortest bond.", "r²SCAN's large moments can open a gap in a chalcogenide or pnictide of Fe, Co or Ni that is really a metal, as FeSe is, though a real gap may also be over twice as wide."], "caution": "Some of these results are doubtful; see the notes after them.", "values": {"magnetic_order": "antiferromagnetic", "kind_of_order_is_decided_in_this_method": true, "net_moment_μB_per_formula_unit": 0.0, "site_moments_μB": {"Ni": [0.82, -0.82], "S": [0.03, -0.03]}, "list_of_orders": [{"order": "the ground state's order (spins opposed in all of the Ni–Ni pairs at 5.58 Å, 1/4 at 7.22 Å and half at 7.43 Å)", "energy_meV_per_magnetic_atom": -1.1}, {"order": "spins opposed in all of the Ni–Ni pairs at 5.58 Å, 3/4 at 7.22 Å and half at 7.43 Å", "energy_meV_per_magnetic_atom": -1.1}, {"order": "spins opposed in none of the Ni–Ni pairs at 5.58 Å, half at 7.22 Å and all at 7.43 Å", "energy_meV_per_magnetic_atom": -0.1}, {"order": "spins opposed in none of the Ni–Ni pairs at 5.58 Å, all at 7.22 Å and none at 7.43 Å", "energy_meV_per_magnetic_atom": -0.1}, {"order": "parallel spins", "energy_meV_per_magnetic_atom": 0}]}, "structure": {"origin_choice": 2, "cell": {"a": 5.582, "b": 13.78, "c": 24.763}, "sites": [["Cs", "16g", 0.125, 0.125, 0.4484], ["Ni", "8a", 0.125, 0.125, 0.125], ["Nb", "8b", 0.125, 0.125, 0.625], ["S", "32h", 0.1223, 0.2838, 0.3225]], "relaxed_in": "r²SCAN+rVV10", "starting_structure": "a calculated one from the Alexandria database"}, "ground_state": {"method": "r²SCAN+rVV10", "program": "dft", "energy_above_hull_meV_per_atom": 14}, "notes_on_the_results": {"notes": ["By their coarse meshes of k-points, the list's energies can be several meV off.", "Spins are opposed in all of the Ni–Ni pairs at 5.58 Å and in 1/4 at 7.22 Å. The spins form (111) layers 1.3 to 3.8 Å apart, two up and two down.", "This is the lowest state found from seven collinear starts. The list's distances and energies, per Ni, are from rougher runs with fewer k-points, on the structure relaxed from parallel spins. With the full k-points, and relaxed only where that promised a gain, this state lies 1.1 meV per Ni below parallel spins. Relaxing this order promised next to no gain, so its structure is the one to which the parallel start relaxed. The list leaves out further states, from 0.0 up."]}}